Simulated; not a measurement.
{"formula": "Hg(NO3)(OH)", "space_group": "P2_1/c", "property": "Seebeck coefficient against doping and temperature", "of": {"carriers": "electrons"}, "method": {"name": "Boltzmann equation at a constant relaxation time, on HSE06's bands with spin–orbit coupling, as our own script fitted them to its levels and r²SCAN's", "program": "The DFT code and BoltzTraP2 26.3.1", "known_error": "In our only tests with gaps over 1 eV in r²SCAN, on three oxides and TiCoSb, whose gaps reach 2.2 eV, it fell short of all 14 measured coefficients, typically by a third."}, "notes": ["BoltzTraP2 interpolated the bands from 126 k-points that symmetry leaves distinct, and misses further points near the edges by about 2 meV.", "Each mass is that of one parabolic band with as many electrons and the same conductivity or Seebeck coefficient.", "The values without an axis are for grains of all orientations side by side. In so low a symmetry the axes are the conductivity's principal ones, which are found anew at each doping and temperature.", "While one sign of carrier conducts, the coefficient depends on how the relaxation time changes with energy, and not on its length. The second set of values has scattering in proportion to the density of states, which in doped crystals missed measurements by more, nearly always falling short, and sometimes had the wrong sign.", "The highest power factor is sought among the dopings of 10¹⁷ to 10²¹ per cm³ that give the coefficient the carriers' own sign, and leave the Fermi level within 0.5 eV of the gap.", "Doping only moves the Fermi level in the static crystal's bands, which is crude at 10²¹ per cm³. Phonon drag and polarons are left out, and whether the crystal can be so doped or so heated isn't calculated.", "The remaining notes are on the crystal's structure and ground state.", "The gap in r²SCAN+rVV10 is typically 20 to 30% too narrow, by our tests."], "values": {"net_doping_per_cm3": [1e+18, 1e+19, 1e+20, 1e+21], "seebeck_coefficient_microvolt_per_K": {"300 K": [-445, -251, -91, -23], "600 K": [-536, -339, -157, -45], "900 K": [-590, -393, -204, -63]}, "seebeck_coefficient_with_scattering_by_density_of_states_microvolt_per_K": {"300 K": [-394, -204, -60, -8], "600 K": [-484, -288, -113, -14], "900 K": [-536, -338, -153, -20]}, "seebeck_coefficient_by_axis_microvolt_per_K": {"best conducting": {"300 K": [-446, -252, -92, -25], "600 K": [-538, -341, -159, -49], "900 K": [-594, -396, -208, -73]}, "second": {"300 K": [-444, -251, -91, -22], "600 K": [-535, -339, -157, -41], "900 K": [-589, -392, -203, -54]}, "third": {"300 K": [-443, -250, -89, -22], "600 K": [-533, -336, -154, -41], "900 K": [-586, -388, -199, -54]}}, "conductivity_over_relaxation_time_1e18_per_ohm_m_s": {"300 K": [0.041, 0.41, 3.9, 31], "600 K": [0.04, 0.39, 3.8, 31], "900 K": [0.038, 0.38, 3.7, 29]}, "conductivity_over_relaxation_time_by_axis_1e18_per_ohm_m_s": {"best conducting": {"300 K": [0.051, 0.51, 4.9, 41], "600 K": [0.049, 0.49, 4.8, 40], "900 K": [0.047, 0.47, 4.6, 40]}, "second": {"300 K": [0.045, 0.45, 4.3, 33], "600 K": [0.043, 0.43, 4.1, 32], "900 K": [0.041, 0.4, 3.9, 30]}, "third": {"300 K": [0.028, 0.28, 2.7, 20], "600 K": [0.027, 0.27, 2.5, 19], "900 K": [0.025, 0.25, 2.4, 18]}}, "fermi_level_above_the_conduction_band_bottom_eV": {"300 K": [-0.07, 0.0, 0.11, 0.45], "600 K": [-0.19, -0.07, 0.08, 0.45], "900 K": [-0.34, -0.16, 0.05, 0.43]}, "conductivity_mass_in_electron_masses": {"300 K": [0.68, 0.69, 0.71, 0.9], "600 K": [0.71, 0.72, 0.74, 0.92], "900 K": [0.75, 0.75, 0.77, 0.96]}, "seebeck_mass_in_electron_masses": {"300 K": [0.68, 0.69, 0.7, 0.78], "600 K": [0.69, 0.7, 0.7, 0.75], "900 K": [0.71, 0.71, 0.71, 0.71]}, "highest_power_factor_over_relaxation_time_1e10_W_per_m_K2_s": {"300 K": 3.5, "600 K": 9.6, "900 K": 17}, "doping_at_that_power_factor_per_cm3": {"300 K": 5e+19, "600 K": 1e+20, "900 K": 3e+20}, "seebeck_coefficient_at_that_power_factor_microvolt_per_K": {"300 K": -129, "600 K": -134, "900 K": -139}, "gap_of_these_bands_eV": 3.73}, "structure": {"cell": {"a": 6.517, "b": 7.163, "c": 7.621, "beta": 114.42}, "sites": [["Hg", "4e", 0.004, 0.1311, 0.2725], ["N", "4e", 0.4135, 0.159, 0.0811], ["H", "4e", 0.2754, 0.6358, 0.9502], ["O", "4e", 0.1095, 0.6305, 0.9024], ["O", "4e", 0.213, 0.1049, 0.0384], ["O", "4e", 0.4266, 0.5722, 0.2977], ["O", "4e", 0.4434, 0.2005, 0.4961]], "relaxed_in": "r²SCAN+rVV10", "starting_structure": "a calculated one from the Materials Project"}, "ground_state": {"method": "r²SCAN+rVV10", "program": "dft", "energy_above_hull_meV_per_atom": 0, "magnetic_order": "none"}, "notes_on_the_results": {"notes": ["The bands are r²SCAN's, corrected by a fit to HSE06's own levels at 39 k-points. Near the edges the fit misses a point that is left out of it by about 5 meV, on average.", "The bands have a gap of 3.73 eV, against a gap of 2.37 eV in r²SCAN with spin–orbit coupling.", "Within 0.3 eV of their bottom, the conduction bands have minima at Γ (one valley)."]}, "run_times": {"this_property": ["r²SCAN single point (28 atoms, 36 k-points): 7 s on 4 vCPUs (AMD EPYC 9R45).", "r²SCAN single point (28 atoms, 120 k-points): 10 s on 16 vCPUs (AMD EPYC).", "r²SCAN single point with band energies, 2 runs (28 atoms, 36 k-points): 8 s (bands at 16 k-points) and 14 s (bands at 92 k-points) on 16 vCPUs (AMD EPYC).", "r²SCAN+SOC single point with band energies, 6 runs (28 atoms, 36 k-points): from 11 s (bands at 5 k-points) to 49 s (bands at 68 k-points) on 16 vCPUs, summing to 2.3 min.", "Gaussian-process model of a hybrid's correction to the bands, 3 runs: 1 to 2 s each on 4 vCPUs (Intel Xeon), summing to 5 s.", "HSE06+SOC single point with band energies, 5 runs (28 atoms, 20 k-points, bands at 6 k-points, light settings): 2.0 to 3.8 min each on 32 vCPUs (Intel Xeon), summing to 14 min.", "BoltzTraP2, band interpolation and Boltzmann transport (28 atoms, 12 bands, 126 irreducible k-points): 6 s on 4 vCPUs (Intel Xeon).", "BoltzTraP2, band interpolation and search for valleys (28 atoms, 12 bands, 126 irreducible k-points): 4 s on 4 vCPUs (Intel Xeon).", "Together these used 8.1 vCPU-hours."]}}